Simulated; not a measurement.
{"formula": "Ge", "crystal": "Ge", "space_group": "Fd-3m", "property": "how much a point defect lowers the lattice thermal conductivity", "of": {"defect": "In on Ge's site", "site": "8a (0.125, 0.125, 0.125)", "charge": 0, "unpaired_electrons": 1, "masses_amu": {"In": 114.8, "Ge": 72.6}, "1e20_per_cm3_as_percent_of_the_atoms": 0.23}, "method": {"programs": "VASP 6.6.1, with our own scripts for the relaxations and force constants", "steps": ["The defect's spin and starting structure were taken from a separate search of ours in VASP, among several structures.", "The aim was to relax it in r²SCAN in supercells of 64 and 216 sites, and in HSE06 and PBEsol in 64, and to take its force constants from moving the nearby atoms by ±0.02 Å, for its scattering of phonons. The runs have a cutoff of 420 eV and one k-point, away from Γ, but for r²SCAN's relaxation in the small supercell, which has 4 symmetric ones."], "sites_in_the_supercells": {"small": 64, "large": 216}}, "no_result": "Relaxed in r²SCAN, in the small supercell with 4 symmetric k-points, its highest filled level lies only 0.03 eV below the lowest empty one of that spin. Its vibrations would then mix those levels, which force constants don't describe.", "structure": {"host": {"cell_in_Å": {"r²SCAN": {"a": 5.68}, "HSE06": {"a": 5.675}, "PBEsol": {"a": 5.701}}, "sites_in_r²SCAN": [["Ge", "8a", 0.125, 0.125, 0.125]], "origin_choice": 2, "starting_structure": "a measured one from the Crystallography Open Database"}}, "run_times": ["r²SCAN relaxation in VASP (64 atoms): 466 s on 32 vCPUs (AMD EPYC)."]}